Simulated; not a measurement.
{"material": "amorphous SiO₂/largely crystalline HfO₂ with an oxide layer of 50% Mg and 50% Y", "family": "dipole layers between amorphous silica and largely crystalline hafnia", "design": {"dopant": "Mg", "codopant": "Y", "share": 50}, "added_cations_1e14_per_cm2": {"Mg": 3.63, "Y": 3.63}, "method": "Learned potentials made this structure. NEP89 quenched the two films, and PET-MAD relaxed them, and then, with every mass set to 25 u, melted the middle of the stack at 5000 K, held it at 3200 K for 4.5 ps, cooled it to 1400 K in 9 ps and then to 100 K, and relaxed it. r²SCAN at 500 eV (PAW, Γ point, dipole correction) then relaxed it for up to 12 steps, towards 0.12 eV/Å. Atoms tagged 0 stayed where the potentials put them, and those tagged 2 moved as one body. The undoped stacks' and crystalline oxides' values were calculated beforehand in the DFT code, with the same PAW files. A threshold shift is the vacuum step of a blank, which is the same stack with a layer of HfO₂, less this stack's.", "check_against_measurements": "This method missed its check: for six elements, differences between mean shifts were 0.32 V off, where 0.25 was allowed and predicting no change gives 0.44. That supports a large change's direction, and not its size. The other quantities are unchecked. Measured with Y alone, in other stacks: −0.14 V for 0.1 nm of its oxide, and −0.22 V for 0.7 nm (Zheng et al., IEEE Transactions on Electron Devices, 2022).", "limits": "There is no silicon channel, gate metal or fixed charge, and the layer was put at the interface by hand. The potentials have no explicit long-range electrostatics. PET-MAD's energies favour large dipoles more than r²SCAN's do, so it probably exaggerates differences between layers. The slab's free faces can set its gap. The melt's height is fixed by an assumed volume for each oxide, which the added thickness mostly repeats.", "note": "This is one small glass. Its step scatters from glass to glass by 0.6 to 1.2 V, depending on the layer, so only the mean of many is a prediction. A state's shares are as the DFT code divides it among the atoms, and another division would give other shares.", "zero_of_the_shifts": "The blank only adds HfO₂ to HfO₂, which should shift nothing, yet its vacuum step lies 0.26 ± 0.05 V from that of the stack with no layer, for an unknown cause. So the zero of these shifts is unsure by about that much, and those from the blank were mostly more negative than the measured ones.", "threshold_shift_of_all_cells_V": {"mean": -0.422, "standard_error": 0.072, "cells": 128, "mean_from_the_stack_with_no_layer": -0.158}, "r2SCAN": {"vacuum_step_hafnia_less_silica_eV": -1.75, "slab_gap_eV": 3.58, "highest_filled_state_shares": {"O": 0.94, "Si": 0.02, "Hf": 0.03, "Mg": 0.0, "Y": 0.01}, "lowest_empty_state_shares": {"O": 0.45, "Si": 0.0, "Hf": 0.55, "Mg": 0.0, "Y": 0.0}, "threshold_shift_V": 0.166, "largest_force_left_eV_per_angstrom": 0.091, "dopants": {"Mg": {"effective_coordination_number": 4.43, "oxygen_bond_angstrom": 2.036, "share_of_its_oxygens_on_Si": 0.67, "share_of_its_oxygens_on_Hf": 0.39}, "Y": {"effective_coordination_number": 5.24, "oxygen_bond_angstrom": 2.248, "share_of_its_oxygens_on_Si": 0.74, "share_of_its_oxygens_on_Hf": 0.32}}, "Si_O_Si_bridges": 40, "oxygens_on_one_Si": 16, "O_O_bonds": 0}, "structure_from_the_learned_potentials": {"cell_angstrom": [10.5, 10.5, 29.0], "elements": "O O Si O O O O Si O O O Si O O O Si O Si Si O O O O O O O Si O Si Si O O O Si O O Si O Si O Si O O O O Si O O Si O Si O O O O Si O O Si O O Si Si O O Si Si O Si Si O O O Hf O Hf O Hf Hf Hf Hf Hf O O O O O Hf O O O O O O O Hf O Hf O Hf O Hf O O Hf O Hf O Hf O O O Hf O O O O Hf O O O O O Hf O Hf Hf O O O Hf O Hf O O O O Hf O Hf O O O O O Mg Y O Mg Y Y O O O O Y O O O Mg O Mg", "tags": "011101100111100111110100110110010101000001100110000011000111101100001101111222121222221211121211222122211122121111222122121211211211111122222121111111111111111111", "positions_angstrom": [[8.967, 6.445, 8.472], [1.698, 8.463, 14.684], [1.405, 1.292, 13.438], [5.033, 6.79, 10.033], [9.405, 0.626, 8.358], [8.73, 6.317, 12.889], [9.178, 4.919, 10.607], [9.169, 3.607, 6.603], [5.308, 5.463, 5.644], [5.276, 3.366, 17.058], [7.258, 0.331, 9.704], [0.602, 5.225, 16.162], [10.298, 6.449, 15.494], [7.286, 8.563, 8.235], [1.901, 3.538, 7.885], [9.133, 10.481, 12.845], [5.952, 9.356, 14.255], [2.055, 4.349, 9.3], [8.846, 0.001, 9.755], [2.872, 9.618, 10.085], [4.008, 9.13, 7.724], [3.651, 4.72, 9.437], [6.119, 5.39, 8.077], [0.86, 5.498, 9.145], [5.664, 10.239, 11.613], [5.941, 7.702, 12.407], [3.455, 10.267, 8.72], [8.114, 3.71, 12.839], [2.427, 9.538, 11.656], [6.698, 5.622, 6.525], [3.082, 10.198, 5.563], [9.364, 0.387, 11.256], [2.336, 0.606, 7.896], [5.249, 9.201, 12.766], [7.866, 4.524, 6.178], [8.984, 8.937, 13.244], [9.377, 0.523, 6.731], [7.292, 7.122, 6.169], [1.704, 3.716, 6.282], [3.676, 7.601, 5.429], [1.979, 0.696, 6.301], [2.16, 0.572, 12.218], [6.658, 5.322, 11.578], [3.804, 6.419, 7.609], [4.608, 0.813, 9.243], [1.847, 4.011, 12.333], [7.982, 0.923, 13.478], [8.884, 2.026, 6.279], [8.414, 7.812, 9.146], [9.402, 3.874, 8.188], [4.685, 5.792, 8.8], [0.396, 0.261, 6.153], [1.77, 3.627, 10.719], [0.885, 2.826, 13.073], [2.661, 4.949, 5.719], [9.754, 5.168, 9.093], [0.123, 4.007, 5.92], [1.247, 5.436, 12.7], [8.948, 3.479, 16.653], [3.324, 3.687, 12.956], [7.602, 7.418, 10.481], [7.172, 8.71, 6.602], [8.314, 5.055, 11.992], [5.893, 2.279, 10.955], [8.358, 9.813, 6.232], [4.127, 9.036, 6.108], [3.829, 6.07, 6.026], [2.122, 2.226, 5.725], [6.254, 6.82, 11.07], [5.84, 0.817, 10.364], [5.762, 9.239, 5.936], [9.418, 8.958, 9.599], [9.238, 3.121, 18.214], [5.58, 0.008, 19.208], [5.874, 5.435, 18.439], [3.827, 9.449, 22.036], [0.326, 5.568, 23.516], [2.074, 1.613, 23.14], [2.693, 7.373, 15.92], [7.323, 4.205, 22.046], [4.986, 6.604, 19.65], [2.076, 6.865, 23.144], [9.065, 5.616, 21.565], [7.327, 8.013, 23.571], [9.063, 0.365, 21.553], [0.325, 8.011, 23.567], [3.784, 9.551, 19.933], [0.325, 4.202, 22.042], [2.206, 1.312, 14.858], [5.847, 10.48, 17.211], [2.062, 0.076, 18.042], [5.578, 8.335, 21.756], [5.156, 1.972, 14.311], [2.074, 5.614, 21.561], [0.28, 4.514, 20.049], [8.84, 8.948, 18.81], [7.323, 2.76, 23.569], [7.325, 9.451, 22.036], [9.072, 3.089, 21.753], [9.053, 5.056, 19.199], [9.074, 8.335, 21.752], [0.324, 9.45, 22.038], [7.32, 0.318, 23.511], [7.405, 4.173, 19.958], [6.016, 5.251, 16.277], [3.848, 9.03, 16.2], [9.071, 1.614, 23.139], [5.573, 3.088, 21.755], [2.017, 4.945, 19.205], [5.576, 5.617, 21.563], [0.394, 1.806, 20.058], [4.614, 6.668, 16.469], [5.583, 3.301, 19.032], [2.187, 5.237, 15.766], [3.826, 0.315, 23.509], [2.077, 3.086, 21.75], [0.325, 2.758, 23.562], [9.004, 1.587, 19.627], [5.572, 0.366, 21.551], [3.826, 8.01, 23.567], [4.311, 1.69, 19.388], [2.075, 8.336, 21.752], [6.873, 1.696, 19.286], [5.577, 6.864, 23.149], [7.959, 8.734, 17.035], [2.063, 8.754, 19.069], [5.573, 1.611, 23.139], [5.584, 8.195, 18.599], [3.983, 4.47, 19.936], [0.317, 0.318, 23.509], [5.78, 8.459, 16.576], [6.992, 6.946, 15.508], [2.217, 1.511, 19.393], [0.525, 5.366, 17.794], [0.274, 9.019, 19.863], [1.542, 7.988, 17.363], [7.322, 5.568, 23.527], [9.074, 6.866, 23.148], [3.822, 2.758, 23.569], [3.825, 4.202, 22.043], [2.072, 0.363, 21.556], [9.33, 0.288, 18.298], [3.825, 5.568, 23.518], [8.146, 4.9, 16.931], [2.248, 3.191, 18.349], [8.697, 6.92, 16.557], [0.301, 7.339, 13.257], [8.212, 2.441, 15.71], [2.246, 10.16, 15.968], [6.64, 0.899, 15.252], [3.62, 3.211, 15.204], [3.666, 8.996, 12.629], [8.906, 6.908, 18.672], [10.333, 3.796, 15.809], [7.341, 9.587, 19.942], [5.658, 3.411, 12.688], [1.175, 8.6, 11.808], [10.421, 0.642, 13.691], [3.03, 6.821, 19.22], [9.24, 2.534, 13.885], [5.27, 4.62, 14.625], [7.53, 7.693, 13.723]]}, "structure_after_r2SCAN": {"cell_angstrom": [10.5, 10.5, 29.0], "elements": "O O Si O O O O Si O O O Si O O O Si O Si Si O O O O O O O Si O Si Si O O O Si O O Si O Si O Si O O O O Si O O Si O Si O O O O Si O O Si O O Si Si O O Si Si O Si Si O O O Hf O Hf O Hf Hf Hf Hf Hf O O O O O Hf O O O O O O O Hf O Hf O Hf O Hf O O Hf O Hf O Hf O O O Hf O O O O Hf O O O O O Hf O Hf Hf O O O Hf O Hf O O O O Hf O Hf O O O O O Mg Y O Mg Y Y O O O O Y O O O Mg O Mg", "tags": "011101100111100111110100110110010101000001100110000011000111101100001101111222121222221211121211222122211122121111222122121211211211111122222121111111111111111111", "positions_angstrom": [[8.967, 6.445, 8.472], [1.649, 8.462, 14.419], [1.352, 1.278, 13.314], [5.006, 6.854, 9.976], [9.405, 0.626, 8.358], [8.638, 6.292, 12.802], [9.156, 4.895, 10.585], [9.169, 3.607, 6.603], [5.308, 5.463, 5.644], [5.255, 3.376, 16.782], [7.27, 0.268, 9.713], [0.543, 5.253, 15.86], [10.252, 6.49, 15.213], [7.286, 8.563, 8.235], [1.901, 3.538, 7.885], [9.152, 10.457, 12.751], [5.884, 9.381, 14.158], [2.049, 4.349, 9.278], [8.864, -0.009, 9.736], [2.882, 9.573, 10.044], [4.008, 9.13, 7.724], [3.644, 4.735, 9.462], [6.119, 5.39, 8.077], [0.86, 5.498, 9.145], [5.612, 10.288, 11.576], [5.878, 7.725, 12.329], [3.455, 10.267, 8.72], [7.992, 3.693, 12.746], [2.378, 9.528, 11.579], [6.698, 5.622, 6.525], [3.082, 10.198, 5.563], [9.436, 0.421, 11.197], [2.336, 0.606, 7.896], [5.182, 9.218, 12.676], [7.866, 4.524, 6.178], [8.963, 8.908, 13.085], [9.377, 0.523, 6.731], [7.292, 7.122, 6.169], [1.704, 3.716, 6.282], [3.676, 7.601, 5.429], [1.979, 0.696, 6.301], [2.126, 0.574, 12.101], [6.588, 5.326, 11.461], [3.804, 6.419, 7.609], [4.608, 0.813, 9.243], [1.736, 3.955, 12.228], [7.989, 0.89, 13.348], [8.884, 2.026, 6.279], [8.414, 7.812, 9.146], [9.402, 3.874, 8.188], [4.685, 5.792, 8.8], [0.396, 0.261, 6.153], [1.716, 3.55, 10.634], [0.742, 2.77, 12.92], [2.661, 4.949, 5.719], [9.754, 5.168, 9.093], [0.123, 4.007, 5.92], [1.149, 5.386, 12.565], [8.9, 3.542, 16.382], [3.19, 3.615, 12.866], [7.592, 7.437, 10.476], [7.172, 8.71, 6.602], [8.223, 5.031, 11.913], [5.966, 2.314, 10.822], [8.358, 9.813, 6.232], [4.127, 9.036, 6.108], [3.829, 6.07, 6.026], [2.122, 2.226, 5.725], [6.219, 6.846, 11.006], [5.861, 0.828, 10.314], [5.762, 9.239, 5.936], [9.428, 8.946, 9.595], [9.215, 3.192, 17.932], [5.518, 0.058, 18.903], [5.803, 5.476, 18.137], [3.775, 9.502, 21.684], [0.273, 5.62, 23.163], [2.022, 1.665, 22.787], [2.611, 7.4, 15.683], [7.27, 4.258, 21.694], [4.907, 6.663, 19.311], [2.023, 6.917, 22.792], [9.013, 5.668, 21.212], [7.275, 8.066, 23.218], [9.011, 0.417, 21.2], [0.273, 8.063, 23.214], [3.737, 9.573, 19.594], [0.272, 4.254, 21.689], [2.17, 1.346, 14.713], [5.757, 10.52, 16.932], [1.976, 0.137, 17.754], [5.526, 8.387, 21.403], [5.099, 1.984, 14.121], [2.022, 5.667, 21.208], [0.246, 4.588, 19.713], [8.79, 9.033, 18.442], [7.27, 2.813, 23.216], [7.272, 9.504, 21.684], [9.019, 3.141, 21.4], [9.01, 5.14, 18.886], [9.022, 8.387, 21.4], [0.271, 9.503, 21.685], [7.267, 0.371, 23.158], [7.357, 4.232, 19.621], [5.968, 5.3, 15.999], [3.729, 9.059, 16.024], [9.018, 1.667, 22.786], [5.521, 3.141, 21.402], [1.959, 4.993, 18.83], [5.524, 5.67, 21.21], [0.344, 1.889, 19.762], [4.553, 6.71, 16.162], [5.54, 3.342, 18.744], [2.14, 5.258, 15.548], [3.774, 0.368, 23.157], [2.024, 3.138, 21.397], [0.273, 2.811, 23.209], [8.959, 1.65, 19.297], [5.52, 0.418, 21.198], [3.773, 8.062, 23.214], [4.243, 1.743, 19.093], [2.023, 8.388, 21.4], [6.822, 1.746, 18.968], [5.524, 6.917, 22.796], [7.917, 8.834, 16.68], [1.989, 8.812, 18.742], [5.52, 1.664, 22.787], [5.561, 8.23, 18.307], [3.904, 4.513, 19.599], [0.264, 0.37, 23.156], [5.694, 8.506, 16.267], [6.94, 6.974, 15.283], [2.15, 1.589, 19.059], [0.416, 5.412, 17.484], [0.21, 9.081, 19.541], [1.377, 8.079, 17.061], [7.269, 5.621, 23.174], [9.021, 6.918, 22.796], [3.769, 2.81, 23.216], [3.773, 4.254, 21.69], [2.02, 0.415, 21.204], [9.297, 0.374, 17.954], [3.772, 5.62, 23.166], [8.101, 4.958, 16.65], [2.198, 3.239, 17.957], [8.659, 6.983, 16.276], [0.222, 7.31, 13.043], [8.145, 2.485, 15.494], [2.098, 10.153, 15.735], [6.606, 0.955, 15.07], [3.573, 3.186, 15.092], [3.608, 8.987, 12.558], [8.85, 6.991, 18.346], [10.267, 3.835, 15.503], [7.305, 9.65, 19.595], [5.512, 3.43, 12.52], [1.109, 8.612, 11.658], [10.428, 0.55, 13.645], [2.957, 6.863, 18.811], [9.197, 2.537, 13.696], [5.168, 4.654, 14.395], [7.5, 7.728, 13.556]]}, "run_times": ["melt and quench of 2 cells with the learned potential PET-MAD, 64 runs (162 atoms): 3,751 to 5,517 s each on 4 vCPUs (AMD EPYC).", "r²SCAN relaxation, 128 runs (162 atoms): 134 to 1,151 s each on 16 vCPUs (AMD EPYC, Intel Xeon).", "HSE06 single point, 4 runs (162 atoms): 426 to 586 s each on 16 vCPUs (AMD EPYC)."]}